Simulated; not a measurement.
{"formula": "Mg5NpN5", "space_group": "C2/m", "property": "Mössbauer parameters", "of": {"nucleus": "237Np"}, "method": {"name": "r²SCAN", "program": "dft", "known_error": "In our tests its isomer shifts missed 6 measured ones by 6 mm/s on average, of a range of 92."}, "notes": ["The parameters are for atoms at rest. They are calculated with harder PAW data than usual. Velocities are for the γ ray of 59.54 keV. The coupling is eQVzz, for the ground level's tabulated quadrupole moment Q of +3886 mb (Stone, IAEA, INDC(NDS)-0833, 2021).", "The isomer shift is against NpAl₂, from the density at the nucleus by a straight line that is fitted to the measured shifts of 6 sites. So few sites, of which only one is in a metal, make the known error itself unsure. The one of Np(VI) was missed by 16 mm/s when it was left out of the fit. We haven't compared this nucleus's calculated couplings with measured ones.", "Spin–orbit coupling is left out, which can move the gradients at and beside Np. In our tests it moved some heavy elements' by next to nothing, and Bi's in Bi₂Se₃ by over half.", "The gradients are those of the magnetic state, whose order, uneven filling of the orbitals or slight distortion can give a site a gradient or an asymmetry that the structure's symmetry forbids.", "The remaining notes are on the crystal's structure and ground state.", "A partly filled 5f shell has several states in r²SCAN, and a calculation can end in one that is up to 0.1 eV per atom above the lowest, with another gap and another ranking of the magnetic orders.", "The ground state's moments on neptunium are the spins alone, without the orbital moments that spin–orbit coupling brings. The real moments on neptunium, and their order, may be quite different, or they may vanish.", "r²SCAN puts the filled 5f levels of neptunium too high and the empty ones too low, so the real gap may be much wider than r²SCAN's.", "With spin–orbit coupling a gap in r²SCAN is usually too narrow, so it needn't be nearer the real one than the gap without.", "r²SCAN can choose the wrong magnetic order, or give one to a crystal that really has none."], "structure": {"cell": {"a": 10.067, "b": 4.451, "c": 6.254, "beta": 108.74}, "sites": [["Mg", "2a", 0, 0, 0], ["Mg", "4i", 0.312, 0, 0.1649], ["Mg", "4i", 0.3258, 0, 0.656], ["Np", "2c", 0, 0, 0.5], ["N", "2d", 0, 0.5, 0.5], ["N", "4i", 0.1535, 0, 0.3316], ["N", "4i", 0.1645, 0, 0.8252]], "relaxed_in": "r²SCAN", "starting_structure": "a calculated one from the Alexandria database"}, "values": {"sites": {"Np": {"isomer_shift_mm_per_s": -55, "quadrupole_coupling_mm_per_s": null}}}, "ground_state": {"method": "r²SCAN", "program": "dft", "energy_above_hull_meV_per_atom": 44, "magnetic_order": "antiferromagnetic"}, "notes_on_the_results": {"notes": ["At Np the calculation gives a quadrupole coupling eQVzz of +7.29 mm/s, from Vzz = +3.73 at 19° to its shortest bond (to N) and η = 0.61, with Vzz in 10²¹ V/m².", "No quadrupole coupling is given as a value, since the f shell may be partly filled, and this calculation can't be relied on for which of its orbitals are filled.", "No hyperfine field is given, since at Np it usually comes mostly from the 5f electrons' orbital moment, which needs spin–orbit coupling."]}, "run_times": {"this_property": ["r²SCAN single point with electric field gradients (22 atoms, 160 k-points, spin-polarised, 800 eV cutoff): 40 s on 16 vCPUs (AMD EPYC)."]}}